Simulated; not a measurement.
{"formula": "Pd7Zn3", "space_group": "C2/m", "property": "orbital make-up of the electronic states", "method": {"name": "r²SCAN, with Löwdin's projections of the states", "program": "our DFT code", "known_error": "In our tests on 61 crystals, our DFT code and VASP agreed within 0.05 eV on a centre and 1 point on a share nine times in ten, but another choice of orbitals often changes a share by 10 to 60% of itself, and typically moves a centre by 0.1 eV, or by 0.3 for an early metal's d and 0.7 for a metal's p."}, "notes": ["Our DFT code projects the states on free atoms' orbitals, made orthogonal by Löwdin's method, and our own script averages over energy, so counts and shares are approximate.", "A shell's centre is the mean energy of the middle 80% of its filled states, over all its element's atoms, and its marks are the means around their 10% and 90% points. Its count includes its share of the bonds, so a formally empty shell has one too.", "In our tests against measurement (in arXiv:1505.05245 and arXiv:2007.11150), r²SCAN put the d states of Zn and Cd 1.6 to 3.2 eV too high.", "Energies are from the Fermi level, and states are counted down to −12 eV, or −17 for Zn 3d. A shell may have gaps between its marks, so its centre is a mean and needn't be a level. Weight in a distant band can pull a mark far out, and the centre too.", "Densities of states are of both spins, and are converged to about 5%, except beside narrow peaks and in dips. Those at the Fermi level are averaged over about 0.1 eV, so beside a steep edge they take in its tail.", "The rest of the states lies in shells that aren't named, such as most elements' outer s, or in no orbital, as between the atoms. Most metals' empty p shells aren't projected on, so their neighbours' counts and shares take in part of that weight."], "values": {"filled_shells": {"Pd 4d": {"electrons_per_atom": 9.5, "centre_eV": -2.46, "lower_mark_eV": -4.5, "upper_mark_eV": -0.7}, "Zn 3d": {"electrons_per_atom": 10.0, "centre_eV": -6.89, "lower_mark_eV": -7.1, "upper_mark_eV": -6.1}}, "states_at_the_fermi_level_per_eV_per_atom": 0.4, "mean_states_per_eV_per_atom_in_ranges_from_the_fermi_level": {"−1.5 to 0 eV": 1.38, "−0.3 to 0 eV": 0.77, "0 to 0.3 eV": 0.3, "0 to 1.5 eV": 0.26}, "shares_at_the_fermi_level_percent": {"Pd 4d": 73, "Zn 3d": 1, "the rest": 27}, "states_at_the_fermi_level_per_eV_per_atom_of_its_element": {"Pd 4d": 0.41, "Zn 3d": 0.007}}, "structure": {"cell": {"a": 13.445, "b": 4.168, "c": 5.33, "beta": 104.7}, "sites": [["Pd", "2a", 0, 0, 0], ["Pd", "4i", 0.2056, 0, 0.6474], ["Pd", "4i", 0.3806, 0, 0.1187], ["Pd", "4i", 0.4127, 0, 0.6376], ["Zn", "2c", 0, 0, 0.5], ["Zn", "4i", 0.1934, 0, 0.1554]], "relaxed_in": "r²SCAN", "starting_structure": "a calculated one from the Alexandria database"}, "ground_state": {"method": "r²SCAN", "program": "our DFT code", "energy_above_hull_meV_per_atom": 20, "magnetic_order": "none"}, "notes_on_the_results": {"notes": ["Within 1.5 eV of the Fermi level the density of states, per eV and atom and averaged over about 0.1 eV, is highest (2.16) at −1.45 eV. Within 1.5 eV of the Fermi level it is lowest (0.24) at +0.45 eV."]}, "run_times": {"this_property": ["Our DFT code, r²SCAN single point with density of states (10 atoms, 567 k-points, 3,757-point k-mesh for the density of states): 66 s on 16 vCPUs (AMD EPYC)."]}}